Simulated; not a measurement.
{"formula": "Gd2YIrAu2In3", "space_group": "Amm2", "property": "Mössbauer parameters", "of": {"nucleus": "155Gd"}, "method": {"name": "r²SCAN", "program": "dft", "known_error": "In our tests its isomer shifts missed 17 measured ones by 0.02 mm/s on average, of a range of 0.7."}, "notes": ["The parameters are for atoms at rest. Velocities are for the γ ray of 86.5 keV. The coupling is eQVzz, for the ground level's tabulated quadrupole moment Q of +1270 mb (Stone, IAEA, INDC(NDS)-0833, 2021).", "The isomer shift is against a source in SmPd₃, from the density at the nucleus by a straight line that is fitted to the measured shifts of 17 sites. Thirteen of those sites are in closely related silicides, and none is in an oxide. In our tests on three metals, Vzz was 0.4 to 1.6 times the measured one.", "Spin–orbit coupling is left out, which can move the gradients at and beside Gd, Ir, Au and In. In our tests it moved some heavy elements' by next to nothing, and Bi's in Bi₂Se₃ by over half.", "The gradients are those of the magnetic state, whose order, uneven filling of the orbitals or slight distortion can give a site a gradient or an asymmetry that the structure's symmetry forbids.", "Where the asymmetry is near 1, the signs and Vzz's axis say little.", "The remaining notes are on the crystal's structure and ground state.", "r²SCAN can choose the wrong magnetic order in a metal."], "values": {"sites": {"Gd": {"isomer_shift_mm_per_s": 0.37, "quadrupole_coupling_mm_per_s": 1.15, "Vzz_1e21_V_per_m2": 2.62, "asymmetry": 0.86, "Vzz_axis": "along a"}}}, "structure": {"cell": {"a": 4.005, "b": 13.252, "c": 7.673}, "sites": [["Gd", "4d", 0, 0.1993, 0], ["Y", "2a", 0, 0, 0.4028], ["Ir", "2a", 0, 0, 0.8026], ["Au", "4e", 0.5, 0.1662, 0.3014], ["In", "2b", 0.5, 0, 0.0536], ["In", "4e", 0.5, 0.1252, 0.6746]], "relaxed_in": "r²SCAN", "starting_structure": "a calculated one from the Open Quantum Materials Database"}, "ground_state": {"method": "r²SCAN", "program": "dft", "energy_above_hull_meV_per_atom": 0, "magnetic_order": "antiferromagnetic"}, "notes_on_the_results": {"notes": ["No hyperfine field is given, since in our tests at Eu and Gd its contact part was 3 to 8 times the whole measured field."]}, "run_times": {"this_property": ["r²SCAN single point with electric field gradients, 2 runs (18 atoms, spin-polarised): 2.9 min (240 k-points) and 5.4 min (576 k-points) on 16 vCPUs (Intel Xeon)."]}}